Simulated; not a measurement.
{"formula": "BiFeO3", "space_group": "R3c", "property": "pair of antisites", "of": {"defect": "Bi and Fe on each other's sites", "charge": 0}, "method": {"name": "r²SCAN+U (U = 2.5 eV on Fe) supercell, relaxed in a fixed cell", "program": "dft", "known_error": "It wasn't checked against measurement; in seven tests a larger cell changed it by up to 0.34 eV, and may change it by more where the two atoms aren't neighbours or leave their sites."}, "notes": ["Two nearby atoms of unlike elements, from among Bi and Fe, were exchanged in an antiferromagnetic supercell of 80 atoms that repeats every 11.2 Å, and all atoms were relaxed in the fixed cell.", "Only the neutral defect was calculated, though in a crystal with a gap a charged one may cost less.", "The values leave out spin–orbit coupling.", "The remaining notes are on the crystal's structure and ground state.", "In our tests on oxides, the gap in r²SCAN with a U missed measured ones by 0.5 eV on average, and was about as often too wide as too narrow.", "r²SCAN+U can choose the wrong magnetic order, or give one to a crystal that really has none."], "caution": "Some of these results are doubtful; see the notes after them.", "values": {"energy_to_exchange_two_nearby_atoms_eV": 3.12}, "structure": {"cell": {"a": 5.586, "c": 13.906}, "sites": [["Bi", "6a", 0, 0, 0], ["Fe", "6a", 0, 0, 0.2207], ["O", "18b", 0.1094, 0.352, 0.2854]], "relaxed_in": "r²SCAN+U (U = 2.5 eV on Fe)", "starting_structure": "a measured one from the Crystallography Open Database"}, "ground_state": {"method": "r²SCAN+U", "program": "dft", "energy_above_hull_meV_per_atom": 4, "magnetic_order": "antiferromagnetic"}, "notes_on_the_results": {"notes": ["The cheapest pair is Bi–Fe (3.31 Å), whose exchange takes 3.12 eV.", "The mean distance to the atoms that were nearest to each site goes from 2.39 to 2.25 Å with Fe on Bi's site and from 2.04 to 2.20 Å with Bi on Fe's site. The only distance that shortens by 0.4 Å or more, to under 3.6 Å, is O–O, from 3.49 to 3.09 Å.", "The exchanged atoms' moments: Fe −3.5 μB, against −3.9 on its own site. Each is counted in a sphere whose size follows the atom's shortest bond, so part of a change can come from that. The crystal's gap in r²SCAN+U is 2.58 eV, and the swap leaves 2.0 electrons in it, about 0.7 eV above the valence band, and 1.0 empty states in it, about 1.7 eV above the valence band.", "With a U, electrons can settle in several states. Those beside the swap weren't fully searched, and no start moved an electron between atoms, so a lower state may have been missed.", "A learned potential (PET-OMat) gave DFT its first guesses, and found no other low minimum by pushing the atoms around this pair, leaving aside any in which it goes back. Also relaxed: Bi–Fe (3.07 Å), 0.18 eV higher."]}, "run_times": {"this_property": ["The learned potential PET-OMat, relaxations of a supercell with an antisite pair (80 atoms, 2 defect positions): 75 s on 16 vCPUs (AMD EPYC).", "r²SCAN+U relaxation in a fixed cell, 4 runs (80 atoms, 9 k-points, spin-polarised): from 4.2 min (7 steps) to 18 min (8 steps) on 16 vCPUs (AMD EPYC), summing to 45 min.", "r²SCAN+U single point, with its SCF unconverged (80 atoms, 9 k-points, spin-polarised): 13 min on 16 vCPUs (AMD EPYC).", "r²SCAN+U single point (80 atoms, 9 k-points, spin-polarised): 12 min on 32 vCPUs (Intel Xeon).", "r²SCAN+U single point, 2 runs (80 atoms, spin-polarised): 3.8 min (9 k-points) and 8.4 min (16 k-points) on 16 vCPUs (Intel Xeon).", "r²SCAN+U single point, 2 runs (10 atoms, spin-polarised): 18 s (72 k-points) and 24 s (128 k-points) on 4 vCPUs (AMD EPYC).", "Together these used 26 vCPU-hours.", "Its runs, timed or not, include those on the perfect crystal."]}}